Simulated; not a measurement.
{"formula": "Y4Bi2SbSe", "space_group": "P2/m", "property": "orbital make-up of the electronic states", "method": {"name": "r²SCAN+rVV10, with Löwdin's projections of the states", "program": "our DFT code", "known_error": "In our tests on 61 crystals, our DFT code and VASP agreed within 0.05 eV on a centre and 1 point on a share nine times in ten, but another choice of orbitals often changes a share by 10 to 60% of itself, and typically moves a centre by 0.1 eV, or by 0.3 for an early metal's d and 0.7 for a metal's p."}, "notes": ["Our DFT code projects the states on free atoms' orbitals, made orthogonal by Löwdin's method, and our own script averages over energy, so counts and shares are approximate.", "A shell's centre is the mean energy of the middle 80% of its filled states, over all its element's atoms, and its marks are the means around their 10% and 90% points. Its count includes its share of the bonds, so a formally empty shell has one too.", "Energies are from the Fermi level, and states are counted down to −17 eV. A shell may have gaps between its marks, so its centre is a mean and needn't be a level. Weight in a distant band can pull a mark far out, and the centre too.", "Densities of states are of both spins, and are converged to about 5%, except beside narrow peaks and in dips. Those at the Fermi level are averaged over about 0.1 eV, so beside a steep edge they take in its tail.", "The rest of the states lies in shells that aren't named, such as most elements' outer s, or in no orbital, as between the atoms. Most metals' empty p shells aren't projected on, so their neighbours' counts and shares take in part of that weight.", "The d shell of Y is wide enough to take in part of the neighbours' states, so its weight in the filled states and at the Fermi level can be too high.", "These states are calculated without spin–orbit coupling, which would split Bi 6p, Sb 5p and Se 4p."], "values": {"filled_shells": {"Y 4d": {"electrons_per_atom": 2.0, "centre_eV": null, "lower_mark_eV": null, "upper_mark_eV": -0.9}, "Bi 6s": {"electrons_per_atom": 1.6, "centre_eV": -11.34, "lower_mark_eV": -11.7, "upper_mark_eV": -10.7}, "Bi 6p": {"electrons_per_atom": 3.9, "centre_eV": -2.74, "lower_mark_eV": -4.2, "upper_mark_eV": -1.6}, "Sb 5s": {"electrons_per_atom": 1.5, "centre_eV": -9.91, "lower_mark_eV": -10.1, "upper_mark_eV": -9.1}, "Sb 5p": {"electrons_per_atom": 3.9, "centre_eV": -3.02, "lower_mark_eV": -4.4, "upper_mark_eV": -1.8}, "Se 4p": {"electrons_per_atom": 4.7, "centre_eV": -4.81, "lower_mark_eV": -5.4, "upper_mark_eV": -3.3}}, "states_at_the_fermi_level_per_eV_per_atom": 0.26, "mean_states_per_eV_per_atom_in_ranges_from_the_fermi_level": {"−1.5 to 0 eV": 0.16, "−0.3 to 0 eV": 0.22, "0 to 0.3 eV": 0.36, "0 to 1.5 eV": 0.56}, "shares_at_the_fermi_level_percent": {"Y 4d": 81, "Bi 6p": 8, "Sb 5p": 3, "Se 4p": 2, "the rest": 6}, "states_at_the_fermi_level_per_eV_per_atom_of_its_element": {"Y 4d": 0.42, "Bi 6s": 0.002, "Bi 6p": 0.083, "Sb 5s": 0.003, "Sb 5p": 0.068, "Se 4p": 0.045}}, "structure": {"cell": {"a": 7.51, "b": 4.34, "c": 7.521, "beta": 109.52}, "sites": [["Y", "2m", 0.2507, 0, 0.7417], ["Y", "2n", 0.2556, 0.5, 0.2596], ["Bi", "1a", 0, 0, 0], ["Bi", "1e", 0.5, 0.5, 0], ["Sb", "1f", 0, 0.5, 0.5], ["Se", "1g", 0.5, 0, 0.5]], "relaxed_in": "r²SCAN+rVV10", "starting_structure": "a calculated one from the Alexandria database"}, "ground_state": {"method": "r²SCAN+rVV10", "program": "our DFT code", "energy_above_hull_meV_per_atom": 13, "magnetic_order": "none"}, "notes_on_the_results": {"notes": ["Part of Y 4d lies far down, among the s bands, which pull its lower mark down to −8.6 eV, and can pull its centre too, which comes out at −3.14 eV, so neither is given as a value.", "Within 1.5 eV of the Fermi level the density of states, per eV and atom and averaged over about 0.1 eV, is highest (0.99) at the upper end of that range. Within 1.5 eV of the Fermi level it is lowest (0.083) at −0.80 eV."]}, "run_times": {"this_property": ["Our DFT code, r²SCAN+rVV10 single point with density of states (8 atoms, 200 k-points, 1,500-point k-mesh for the density of states): 42 s on 16 vCPUs (AMD EPYC)."]}}